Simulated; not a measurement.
{"formula": "Rb2Cr2TiTe6", "space_group": "C2/m", "property": "relaxed structure and formation energy", "method": {"name": "r²SCAN+rVV10", "program": "dft"}, "notes": ["A learned potential took the relaxation's first steps, and DFT finished it. No distortion of lower symmetry was looked for, except any that an order of spins or orbitals brings, so the crystal may be unstable against one.", "The values with spin–orbit coupling rest on a further run, with no atom moved and the spins started along c. All the others leave it out.", "The hull is built from a list of measured and predicted phases of these elements, in the same method. Most of those were relaxed by a learned potential and then loosely by DFT, which in a few left the potential's cell as it was.", "In our tests the cohesive energies of 22 transition metals missed by 0.4 eV per atom on average, and a compound carries its elements' errors in proportion.", "A label such as Te1 counts that element's sites, in the structure's order.", "Our list of phases has no other structure of this formula, so none was compared.", "r²SCAN+rVV10 can give a metal moments that are too large, or that the real one lacks, and can choose the wrong order."], "caution": "Some of these results are doubtful; see the notes after them.", "values": {"formation_energy_eV_per_atom": -0.799, "energy_above_hull_meV_per_atom": 18, "cohesive_energy_eV_per_atom": 3.44, "band_gap_eV": 0.0, "states_at_fermi_level_per_eV_per_atom": 0.07, "unenhanced_sommerfeld_coefficient_mJ_per_K2_per_mol_of_atoms": 0.17, "density_g_per_cm3": 5.07, "volume_Å3_per_atom": 32.38, "magnetic_order": "ferromagnetic", "kind_of_order_is_decided_in_this_method": false, "net_moment_μB_per_formula_unit": 6.0, "formation_energy_with_spin_orbit_eV_per_atom": -0.795, "band_gap_with_spin_orbit_eV": 0.0, "states_at_fermi_level_with_spin_orbit_per_eV_per_atom": 0.2, "dimensions_of_bonding": 3, "is_polar": false, "nearest_neighbours_Å": {"Cr–Te": 2.75, "Ti–Te": 2.78, "Rb–Te": 3.6}, "neighbours": {"Rb": "6 Te at 3.60 Å", "Cr": "6 Te (2 at 2.75, 2 at 2.76 and 2 at 2.77 Å) [CrTe₆ octahedron, angles 87 to 93°]", "Ti": "6 Te (4 at 2.78 and 2 at 2.81 Å) [TiTe₆ octahedron, angles 87 to 93°]", "Te1": "2 Cr at 2.76 Å, 1 Ti at 2.81 Å and 2 Rb at 3.60 Å", "Te2": "2 Cr at 2.75 and 2.77 Å, 1 Ti at 2.78 Å and 2 Rb at 3.60 Å"}, "shortest_distances_of_other_pairs_Å": {"Rb–Rb": 3.96, "Cr–Cr": 3.98, "Cr–Ti": 3.98}, "lowest_mixture_of_other_formulas": [{"formula": "RbCr3Te5", "space_group": "C2/m", "share_of_atoms": 0.545, "formation_energy_eV_per_atom": -0.628, "structure_is_by_analogy": true}, {"formula": "Rb4TiTe4", "space_group": "P2_1/c", "share_of_atoms": 0.273, "formation_energy_eV_per_atom": -1.189, "structure_is_by_analogy": true}, {"formula": "TiTe2", "space_group": "P-3m1", "share_of_atoms": 0.182, "formation_energy_eV_per_atom": -0.83, "structure_is_from": "the Materials Project"}], "energy_above_that_mixture_meV_per_atom": 18}, "structure": {"cell": {"a": 6.922, "b": 11.993, "c": 8.875, "beta": 104.81}, "sites": [["Rb", "4g", 0, 0.1649, 0], ["Cr", "4h", 0, 0.3321, 0.5], ["Ti", "2c", 0, 0, 0.5], ["Te", "4i", 0.281, 0, 0.321], ["Te", "8j", 0.2288, 0.1667, 0.679]], "relaxed_in": "r²SCAN+rVV10", "before_relaxation": {"source": "a calculated one from the Alexandria database", "space_group": "C2/m", "cell": {"a": 6.953, "b": 12.035, "c": 9.026, "beta": 104.49}, "sites": [["Rb", "4g", 0, 0.1649, 0], ["Cr", "4h", 0, 0.3322, 0.5], ["Ti", "2c", 0, 0, 0.5], ["Te", "4i", 0.2833, 0, 0.3241], ["Te", "8j", 0.2277, 0.1679, 0.6759]]}}, "notes_on_the_results": {"notes": ["The states at the Fermi level are averaged over about 0.1 eV. Its bands overlap so little that this average may be what gives it most of them, so they and the Sommerfeld coefficient are only rough.", "Through its 6 Te, Cr shares edges with 3 Cr and 3 Ti. Through its 6 Te, Ti shares edges with 6 Cr. That count leaves out Rb.", "The formation energy is relative to bcc Rb, antiferromagnetic bcc Cr, ω-Ti (lower in r²SCAN+rVV10 than its usual form) and trigonal Te.", "The magnetic order is undecided, since the lowest states are too close to rank with confidence.", "Any gap is under 0.05 eV, as the valence and conduction bands touch or nearly do. They are at most 0.03 eV apart.", "With spin–orbit coupling it has no gap, as the valence and conduction bands, of both spins together, overlap by at least 0.17 eV.", "Its bands, in r²SCAN+rVV10, touch or overlap only slightly, and that functional can close a real gap."], "on_the_method": {"known_error": "On compounds with a large volume per atom in our tests, it missed measured formation enthalpies by 0.06 eV per atom and volumes by 1.7% on average. Its competing phases and elements may have used any of our builds. Put on one zero, their energies agreed within 0.13 meV per atom in nine of ten, but about one magnetic run in fifty ended in another state."}}, "run_times": {"relaxation_and_ground_state": ["The learned potential PET-OMat, first guess at the structure, which DFT may not use (11 atoms): 13 s on 4 vCPUs (AMD EPYC).", "r²SCAN+rVV10 single point (11 atoms, 30 k-points, spin-polarised): 31 s on 4 vCPUs (Intel Xeon).", "r²SCAN+rVV10 single point, 18 runs (spin-polarised): from 12 s (11 atoms, 245 k-points) to 82 s (44 atoms, 40 k-points, light settings) on 16 vCPUs, summing to 10 min.", "r²SCAN+rVV10 relaxation (11 atoms, 135 k-points, spin-polarised, 5 steps): 35 s on 16 vCPUs (Intel Xeon).", "r²SCAN+rVV10 single point with band energies, 4 runs (11 atoms, 294 k-points, spin-polarised): from 41 s (bands at 8 k-points) to 75 s (bands at 202 k-points) on 16 vCPUs (Intel Xeon), summing to 3.4 min.", "r²SCAN+rVV10 single point with density of states (11 atoms, 75 k-points, 600-point k-mesh for the density of states, spin-polarised): 39 s on 16 vCPUs (AMD EPYC).", "r²SCAN+rVV10+SOC single point with density of states (11 atoms, 75 k-points, 600-point k-mesh for the density of states): 2.1 min on 16 vCPUs (Intel Xeon).", "r²SCAN+rVV10+SOC single point with band energies (11 atoms, 75 k-points, bands at 15 k-points): 82 s on 16 vCPUs (Intel Xeon).", "Together these used 5.0 vCPU-hours."]}}